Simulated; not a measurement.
{"formula": "Co2Al5", "space_group": "P6_3/mmc", "property": "orbital make-up of the electronic states", "method": {"name": "r²SCAN, with Löwdin's projections of the states", "program": "our DFT code", "known_error": "In our tests on 61 crystals, our DFT code and VASP agreed within 0.05 eV on a centre and 1 point on a share nine times in ten, but another choice of orbitals often changes a share by 10 to 60% of itself, and typically moves a centre by 0.1 eV, or by 0.3 for an early metal's d and 0.7 for a metal's p."}, "notes": ["Our DFT code projects the states on free atoms' orbitals, made orthogonal by Löwdin's method, and our own script averages over energy, so counts and shares are approximate.", "A shell's centre is the mean energy of the middle 80% of its filled states, over all its element's atoms, and its marks are the means around their 10% and 90% points. Its count includes its share of the bonds, so a formally empty shell has one too.", "Energies are from the Fermi level, and states are counted down to −12 eV, or −17 for Al 3p. A shell may have gaps between its marks, so its centre is a mean and needn't be a level. Weight in a distant band can pull a mark far out, and the centre too.", "Densities of states are of both spins, and are converged to about 5%, except beside narrow peaks and in dips. Those at the Fermi level are averaged over about 0.1 eV, so beside a steep edge they take in its tail.", "The rest of the states lies in shells that aren't named, such as most elements' outer s, or in no orbital, as between the atoms. Most metals' empty p shells aren't projected on, so their neighbours' counts and shares take in part of that weight."], "structure": {"cell": {"a": 7.613, "c": 7.519}, "sites": [["Co", "2c", "1/3", "2/3", 0.25], ["Co", "6h", 0.8731, 0.7462, 0.25], ["Al", "2a", 0, 0, 0], ["Al", "6h", 0.5318, 0.0636, 0.25], ["Al", "12k", 0.1939, 0.3878, 0.0609]], "relaxed_in": "r²SCAN", "starting_structure": "a measured one from the Crystallography Open Database"}, "values": {"filled_shells": {"Co 3d": {"electrons_per_atom": 8.1, "centre_eV": -1.92, "lower_mark_eV": -3.6, "upper_mark_eV": -0.8}, "Al 3p": {"electrons_per_atom": 2.2, "centre_eV": -4.32, "lower_mark_eV": -8.6, "upper_mark_eV": -1.1}}, "states_at_the_fermi_level_per_eV_per_atom": 0.12, "mean_states_per_eV_per_atom_in_ranges_from_the_fermi_level": {"−1.5 to 0 eV": 0.71, "−0.3 to 0 eV": 0.22, "0 to 0.3 eV": 0.11, "0 to 1.5 eV": 0.32}, "shares_at_the_fermi_level_percent": {"Co 3d": 50, "Al 3p": 39, "the rest": 11}, "states_at_the_fermi_level_per_eV_per_atom_of_its_element": {"Co 3d": 0.21, "Al 3p": 0.066}}, "ground_state": {"method": "r²SCAN", "program": "our DFT code", "energy_above_hull_meV_per_atom": 0, "magnetic_order": "none"}, "notes_on_the_results": {"notes": ["Within 1.5 eV of the Fermi level the density of states, per eV and atom and averaged over about 0.1 eV, is highest (1.67) at −1.40 eV. It stays above half of that from −2.78 to −1.18 eV. Within 1.5 eV of the Fermi level it is lowest (0.10) at +0.15 eV."]}, "run_times": {"this_property": ["Our DFT code, r²SCAN single point with density of states (28 atoms, 180 k-points, 900-point k-mesh for the density of states): 54 s on 16 vCPUs (AMD EPYC)."]}}